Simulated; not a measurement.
{"film": "amorphous In–Ga–Zn oxide (In:Ga:Zn = 4:1:1)", "defect": "a proton", "series": "Protons in whole cells of amorphous In–Ga–Zn oxides, from film to film", "method": "Plane-wave PAW DFT in our DFT code, at the one k-point (¼, ¼, ¼) and at the film's own fixed lattice. r²SCAN found the structures, with the middle of a smooth cutoff at 330 eV in the searches and then at 540 eV. HSE06, DD-PBE0 and HISS are single points at those structures, at 510 eV. DD-PBE0 has 1/ε∞ = 0.257 of exact exchange, by the film's calculated ε∞, and HISS is a double range-separated hybrid. An even number of electrons was relaxed without spin, and then tested for a lower magnetic state in r²SCAN, but not in the hybrids. \"HSE06, relaxed\" has each structure converged again in HSE06. The search alone was at the k-point (½, ½, ½). A site is named by the metals about its O in the perfect film. The proton was relaxed from three starts on every O, and from more on the lower ones, with no anneal of the film. The hydride was relaxed in holes throughout the cell, and again about the lowest. A minimum or a hop wasn't kept if its atoms that move over 0.5 Å are 20 or more, and form a chain across the cell, and so join their own images. A glass can relax for good when it's disturbed. So at low or limiting minima the defect was undone and the film relaxed, and any gain of over 0.05 eV was added back there, and at each minimum that is nearer to that film than to the first. That test can miss a gain, so a low site may still owe some of its depth to one. It can also find a gain that a form hadn't taken, which puts that form too high. At −1, H was also searched throughout the cell as a hydroxyl beside two electrons that metals trap, mostly by drawing two metals together as the O between them made way. That search was at (¼, ¼, ¼), and passed over any form whose undoing left the glass itself lower. Each such form has its own correction for images. It had no hops, so how fast it arises is unknown. Hops between those minima were then tried in rounds, the likeliest to carry the flow first, by nudged elastic bands or from guessed saddles, and each saddle was converged and relaxed down both sides. It gets the lesser of their gains, and lies no lower than either. A converged elastic band also joins its own ends, at its top, and a low one that failed to was run longer, with twice the images. A band can step over a narrow saddle or a gain, or pass through a minimum or a hop that spans the cell, and so may join its ends too low. The search paired only minima whose O lie within 3.5 Å in the perfect film, and tried at most two hops between two O. But the film can shift two O together, so a last stage also allowed pairs whose O lie further apart, and any hop that was guessed to be low. It tried those that were likely to lower the way across, in up to six rounds. The long-range barrier is the top of the lowest way that was found from a site to its own periodic image, over the cell's lowest site, without the zero-point energy. The diffusivity D is that of one defect in equilibrium on the whole periodic network, as the mean of three axes. The search aims at the lowest way in any direction, so D is often that of one channel, which repeats from cell to cell. Rates are from harmonic transition-state theory with quantum modes and no thermal expansion, times Skodje and Truhlar's tunnelling factor for a parabolic barrier. A prefactor is one saddle's rate divided by exp(−barrier/kT), so it includes the zero-point energy, which the barrier leaves out. Every method's rate has r²SCAN's prefactor, in which any other mode within 15 cm⁻¹ of zero counts as 15. The modes are the whole cell's, at the search's settings. A site's share of the time includes its vibrations' free energy, and a rate from the lowest site counts only for that site's share. Only the sites and saddles that matter most were converged at 540 eV, and have their own hybrids and modes. The rest keep the search's energies, moved as those moved on average, though a hybrid can reorder them by a few tenths of an eV. A linear fit of ours, of the hybrids' energies to interatomic distances, then picked any further minima of charge +1 that a hybrid might put under the lowest, and up to three of those were converged too. One was passed over if it lay in another relaxed film, or if its own or a neighbour's undoing showed a gain in r²SCAN, or by that fit one of over half its depth in a hybrid. No value is the fit's. It also picked saddles to converge, where their assumed heights made a hybrid's way across seem too low or too high. A step's free energy is never taken as lower than that of either end. Where unconverged minima more than halved D in that way, the weightiest were converged too. A missed hop would make D too low, and a missed deeper site too high. A real film also has rarer and deeper sites than one cell, and other defects that trap, so fewer defects should move more slowly there. A formation energy has the Fermi level at the same method's conduction edge, with the atoms at rest, counts O from ½O₂ and H from ½H₂, and has Kumagai and Oba's correction for a charge's images, as the mean over the cell's converged structures at that charge. The level is the Fermi level at which the lowest forms that were found at the two charges tie, wherever they lie in the cell. It's counted from that edge, so one in the gap is negative. D at the edge is for the Fermi level at the conduction edge, if the proton freely becomes the cell's lowest hydride or, where that was searched, its lowest hydroxyl beside two trapped electrons, which are assumed not to move. It counts H's own three modes in each. A hydride can in fact hop, which may raise it by several decades where the (+1/−1) level is in the gap, while a lower form at −1 would lower it. In, Ga and Zn count as bonded to O within 2.65, 2.35 and 2.5 Å, and to H within 2.45, 2.2 and 2.25. A bond to O is broken or made if it passes that by 0.15 Å on both sides.", "film's_making": "The film is modelled by 7 cubic, periodic and stoichiometric cells of 174 atoms, with no surface and no hydrogen of their own. A learned potential cooled each from a melt, at 10 K/ps from 1,900 to 700 K, at no pressure. 1 more of this film's cells was dropped for beginning to crystallise. r²SCAN relaxed the cells to zero pressure, though a cube keeps a shear stress of about 1 GPa, and aged them: it put a vacancy (neutral, and +2) or a proton at each O, or a hydride beside each metal atom, relaxed, undid that and relaxed again, and kept any form that was over 0.04 eV lower with no O–O or metal–metal bond. A wider search can still find lower ones. A sputtered or ALD film isn't made so, and its structure may differ.", "known_errors": "In six cells of different compositions, r²SCAN's search went on with more starts at every O and about 70% more hops, but within its limits on which minima it pairs. That moved the barrier by at most 0.04 eV (3%), and D at 300 °C by at most 0.4 of a decade. An anneal by a learned potential, of 32 ps at up to 900 K, then led to a deeper site in two, by 0.12 and 0.18 eV (9 and 15% of the barrier, and about a decade in D), or in all six, by up to 0.5, if changes that span the cell count. In 14 cells the lowest site and the two weightiest saddles were converged again in a cell eight times as large, in r²SCAN at the lower cutoff and with no new search. The heights of 27 saddles moved by 0.12 eV (root mean square; 9% of the mean barrier), and by up to 0.3, while 1 didn't converge. None of those cells was of lowered density. Some of a site's depth in a hybrid may be a gain of the film's that r²SCAN lacks. The remaining tests were of single hops in such films. At the full cutoff and with opposite finite differences, 12 hops' r²SCAN prefactors moved by 0.08 of a decade (root mean square; 20%), but the harmonic approximation itself wasn't tested. At the same structures, 31 r²SCAN barriers differed in VASP by 0.05 eV (root mean square; 6%). Against the RPA at the same structures, 36 barriers of defects with H were on average 12% lower in r²SCAN, and 7 to 8% in HSE06 and DD-PBE0, while HISS's scattered by 12%. For 24 of bare vacancies, the root mean square difference was 5% in HSE06 and DD-PBE0, 10% in r²SCAN and 14% in HISS.", "lab_check": "For H⁺ in crystalline In₂O₃, HSE06's diffusivity at 450 °C was 6 times the measured one, within our bar of 30 times, but its activation energy was 44% (0.21 eV) too high, which misses our bar of 25%. In amorphous InGaZnO₄, HSE06's diffusivity (a geometric mean of eight cells) was off from four measured ones by a factor of 12 (from the logarithms' root mean square), within the bar of 30, being about 12 times too low at 100 °C and 19 times too high at 400. Its activation energy was 54% (0.44 eV) over the slope through those four, which misses the bar of 25%, and the other methods' were 46 to 68% over. The search was widened after the first comparison, in which HSE06 had a factor of 14 and 61%. The four are from one study, by way of a later paper's figure, of films rich in H whose ratio we took to be 1:1:1, and don't lie on one line: deuterium's slope up to 200 °C is 0.89 eV, and H's from 300 °C is 1.29. In crystalline ZnO, where we set no bar as measured slopes disagree, HSE06's diffusivity at 300 °C was about 85 times two measured ones, which traps may lower. Models of films' anneals and transistors' drift that were built on like calculations have missed their tests against measurements.", "cell": {"name": "cell 4", "atoms": "In48 Ga12 Zn12 O102", "side_Å": 13.05, "film's_density_g/cm³": 6.37, "defects_per_cm³": "5e+20"}, "search": "456 relaxations and 485 tried hops (35 of them in the last stage) gave 406 minima and 349 saddles that were kept. Of those, 5 sites and 12 tops were converged at 540 eV and kept, which in r²SCAN at 300 °C have 100% of the defect's time and 58% of the resistance. The main ones are given.", "lowest_sites": [{"site": "O 87 (In2GaZn)", "hydrogen": [{"nearest_O_Å": 0.989, "next_O_Å": 1.7, "between_those_O_Å": 2.67, "nearest_O's_metals": "In at 2.12 Å (6 O), In at 2.20 Å (5 O)", "Bader_charge_e": 0.62}], "film's_change": {"furthest_move": "O by 0.79 Å", "move_over_0.5_Å": "4 O and 1 Zn", "bonds_broken": "1 In–O, 1 Ga–O and 2 Zn–O", "bonds_made": "1 In–O and 3 Zn–O"}, "over_the_lowest_eV": {"r²SCAN": 0.0, "HSE06": 0.0, "DD-PBE0": 0.0, "HISS": 0.0, "HSE06, relaxed": 0.0}, "share_of_the_defect's_time_in_r²SCAN": {"100 °C": "72%", "400 °C": "42%"}}, {"site": "O 87 (In2GaZn)", "hydrogen": [{"nearest_O_Å": 0.989, "next_O_Å": 1.7, "between_those_O_Å": 2.68, "nearest_O's_metals": "In at 2.11 Å (6 O), In at 2.20 Å (5 O)", "Bader_charge_e": 0.62}], "film's_change": {"furthest_move": "O by 0.77 Å", "move_over_0.5_Å": "2 O and 1 Zn", "bonds_broken": "1 In–O and 2 Zn–O", "bonds_made": "2 Zn–O"}, "over_the_lowest_eV": {"r²SCAN": 0.09, "HSE06": 0.1, "DD-PBE0": 0.1, "HISS": 0.12, "HSE06, relaxed": 0.0}, "share_of_the_defect's_time_in_r²SCAN": {"100 °C": "26%", "400 °C": "49%"}, "notes": ["Converging it again in HSE06 moved an atom by 0.6 Å, to the same structure as another site, so the two count once in relaxed HSE06."]}], "lowest_way_across_in_r²SCAN": {"steps": 32, "sites": "O 80 (In3Ga), O 167 (In3Zn), O 88 (In3Ga), O 102 (In2GaZn), O 75 (In3), O 74 (In3), O 93 (In3), O 79 (In3Zn), O 163 (In3Zn), O 91 (In3Zn), O 169 (In3Ga), O 82 (In2Ga), O 96 (In2GaZn), O 80 (In3Ga)"}, "limiting_steps": [{"step": "the proton turns on its O", "top": "a saddle", "sites": ["In3Ga"], "H_moves_Å": 1.43, "film's_change": {"furthest_move": "O by 0.78 Å", "move_over_0.5_Å": "4 O, 1 In and 1 Ga", "bonds_broken": "2 In–O and 1 Ga–O", "bonds_made": "2 In–O"}, "hydrogen": [{"nearest_O_Å": 0.979, "next_O_Å": 1.84, "between_those_O_Å": 2.61, "nearest_O's_metals": "Ga at 1.87 Å (4 O), In at 2.09 Å (5 O), In at 2.63 Å (6 O)", "Bader_charge_e": 0.62}], "atoms_within_3.5_Å_of_the_moving_H_xyz": "H 0.00 0.00 0.00; O -0.30 0.75 -0.56; O 0.05 -0.30 1.81; O 1.57 -1.02 -0.22; In 1.96 0.56 1.13; Ga 0.62 0.60 -2.17; Zn 0.32 -2.09 1.00; In -2.11 1.14 0.43; O -0.79 -2.89 -0.51; O -2.96 -0.52 -0.77; O 2.29 2.11 -0.22; O -0.40 -0.65 -3.08; In 0.50 3.23 -0.16; In -1.87 -1.83 -1.98; O 1.06 2.24 2.26; O -1.33 3.06 0.81; O 0.49 2.45 -2.38", "imaginary_wavenumber_cm⁻¹": 111, "over_the_lowest_site_eV": {"r²SCAN": 1.41, "HSE06": 1.42, "DD-PBE0": 1.42, "HISS": 1.47, "HSE06, relaxed": 1.41}, "prefactor_from_r²SCAN's_lowest_site_THz": {"100 °C": 110.0, "200 °C": 100.0, "300 °C": 100.0, "400 °C": 100.0}, "share_of_the_network's_resistance_in_r²SCAN": {"100 °C": "27%", "400 °C": "14%"}}, {"step": "the proton turns on its O", "top": "a saddle", "sites": ["In3Ga"], "H_moves_Å": 1.43, "film's_change": {"furthest_move": "O by 0.76 Å", "move_over_0.5_Å": "3 O, 1 In and 1 Ga", "bonds_broken": "1 In–O", "bonds_made": "1 In–O and 1 Ga–O"}, "hydrogen": [{"nearest_O_Å": 0.98, "next_O_Å": 1.85, "between_those_O_Å": 2.58, "nearest_O's_metals": "Ga at 1.87 Å (4 O), In at 2.09 Å (5 O), In at 2.62 Å (7 O)", "Bader_charge_e": 0.62}], "atoms_within_3.5_Å_of_the_moving_H_xyz": "H 0.00 0.00 0.00; O -0.31 0.77 -0.52; O 1.55 -0.99 -0.18; O 0.03 -0.30 1.85; Ga 0.63 0.62 -2.14; In 1.93 0.58 1.17; Zn 0.31 -2.09 1.06; In -2.12 1.15 0.46; O -0.79 -2.89 -0.45; O -2.97 -0.50 -0.74; O 2.28 2.13 -0.19; O -0.39 -0.62 -3.05; In -1.85 -1.81 -1.93; In 0.48 3.23 -0.11; O 1.01 2.26 2.29; O 0.49 2.47 -2.35; O -1.38 3.09 0.84", "imaginary_wavenumber_cm⁻¹": 106, "over_the_lowest_site_eV": {"r²SCAN": 1.41, "HSE06": 1.4, "DD-PBE0": 1.4, "HISS": 1.42, "HSE06, relaxed": 1.38}, "prefactor_from_r²SCAN's_lowest_site_THz": {"100 °C": 52.0, "200 °C": 53.0, "300 °C": 54.0, "400 °C": 55.0}, "share_of_the_network's_resistance_in_r²SCAN": {"100 °C": "14%", "400 °C": "7%"}}, {"step": "the proton moves to another O", "top": "a saddle", "sites": ["In3Zn", "In2Ga"], "H_moves_Å": 2.43, "film's_change": {"furthest_move": "Zn by 0.48 Å", "bonds_made": "1 Zn–O"}, "hydrogen": [{"nearest_O_Å": 1.135, "next_O_Å": 1.33, "between_those_O_Å": 2.39, "nearest_O's_metals": "Ga at 1.97 Å (5 O), In at 2.23 Å (5 O), In at 2.25 Å (5 O)", "Bader_charge_e": 0.6}], "atoms_within_3.5_Å_of_the_moving_H_xyz": "H 0.00 0.00 0.00; O -0.03 -0.74 0.86; O -0.34 1.15 -0.56; In -2.02 0.24 0.75; Ga 1.25 0.35 1.91; Zn 1.54 1.68 -1.04; O 2.39 0.63 0.39; O 1.59 -0.56 -2.02; In -0.21 -1.58 -2.19; O -2.06 -1.83 -1.16; O 0.63 2.05 2.22; In -0.50 3.13 0.87; In -1.77 1.94 -1.98; O -3.13 0.67 -0.95; In 3.13 -1.03 -0.68; In -0.16 -2.50 2.25; O -2.15 2.07 1.65; O -1.46 -0.05 -3.18", "imaginary_wavenumber_cm⁻¹": 774, "over_the_lowest_site_eV": {"r²SCAN": 1.56, "HSE06": 1.57, "DD-PBE0": 1.59, "HISS": 1.7, "HSE06, relaxed": 1.56}, "prefactor_from_r²SCAN's_lowest_site_THz": {"100 °C": 910.0, "200 °C": 400.0, "300 °C": 240.0, "400 °C": 170.0}, "share_of_the_network's_resistance_in_r²SCAN": {"100 °C": "10%", "400 °C": "9%"}}, {"step": "the proton moves to another O", "top": "a saddle", "sites": ["In2Ga", "In2GaZn"], "H_moves_Å": 2.25, "film's_change": {"furthest_move": "O by 0.39 Å", "bonds_broken": "1 Zn–O"}, "hydrogen": [{"nearest_O_Å": 1.099, "next_O_Å": 1.36, "between_those_O_Å": 2.44, "nearest_O's_metals": "Ga at 2.03 Å (6 O), In at 2.07 Å (5 O)", "Bader_charge_e": 0.6}], "atoms_within_3.5_Å_of_the_moving_H_xyz": "H 0.00 0.00 0.00; O -0.02 1.09 0.10; O -0.31 -1.31 -0.20; In -1.87 -0.41 -1.16; Ga -0.07 1.31 2.12; In 0.56 -1.85 1.60; In 0.75 1.77 -1.70; O 1.45 -0.04 2.32; O -0.11 0.11 -2.83; O -1.09 -0.21 2.73; O -2.95 0.49 0.42; Zn -2.35 2.35 0.12; O 1.97 -2.80 0.32", "imaginary_wavenumber_cm⁻¹": 135, "over_the_lowest_site_eV": {"r²SCAN": 1.41, "HSE06": 1.47, "DD-PBE0": 1.48, "HISS": 1.62, "HSE06, relaxed": 1.45}, "prefactor_from_r²SCAN's_lowest_site_THz": {"100 °C": 1000.0, "200 °C": 640.0, "300 °C": 460.0, "400 °C": 370.0}, "share_of_the_network's_resistance_in_r²SCAN": {"100 °C": "3%", "400 °C": "2%"}, "sets_the_barrier_in": ["HSE06", "DD-PBE0", "HISS", "HSE06, relaxed"]}, {"step": "the proton moves to another O", "top": "a saddle", "sites": ["In2GaZn", "In3Ga"], "H_moves_Å": 0.58, "film's_change": {"furthest_move": "Zn by 0.41 Å", "bonds_broken": "1 Zn–O"}, "hydrogen": [{"nearest_O_Å": 1.152, "next_O_Å": 1.3, "between_those_O_Å": 2.43, "nearest_O's_metals": "Ga at 2.00 Å (5 O), In at 2.15 Å (6 O), In at 2.22 Å (5 O)", "Bader_charge_e": 0.61}], "atoms_within_3.5_Å_of_the_moving_H_xyz": "H 0.00 0.00 0.00; O 0.62 -0.33 0.91; O -0.84 0.60 -0.78; Ga -0.58 1.00 1.80; In -0.16 -2.33 1.00; O 0.63 2.26 1.07; In 2.33 1.08 0.81; In 0.21 1.32 -2.35; O -1.51 -2.25 -0.56; O -1.60 -0.63 2.26; In -2.28 -0.74 -1.72; O 3.09 -0.47 -0.37; Zn -2.74 1.88 -0.43; O -2.17 2.05 1.60; O 1.29 -3.22 -0.32", "over_the_lowest_site_eV": {"r²SCAN": 1.42, "HSE06": 1.41, "DD-PBE0": 1.43, "HISS": 1.58, "HSE06, relaxed": 1.41}, "share_of_the_network's_resistance_in_r²SCAN": {"100 °C": "3%", "400 °C": "2%"}, "sets_the_barrier_in": ["r²SCAN"]}], "long-range_barrier_eV": {"r²SCAN": 1.42, "HSE06": 1.47, "DD-PBE0": 1.48, "HISS": 1.62, "HSE06, relaxed": 1.45}, "its_range_across_methods": {"eV": 0.2, "percent_of_their_mean": 14}, "that_barrier_plus_the_lowest_site's_formation_energy_eV": {"r²SCAN": -0.25, "HSE06": -0.1, "DD-PBE0": 0.23, "HISS": 0.29, "HSE06, relaxed": -0.07}, "level_(+1/−1)_between_the_lowest_forms,_with_H⁻_alone_at_−1,_from_the_conduction_edge_eV": {"r²SCAN": 1.3, "HSE06": 1.15, "DD-PBE0": 0.82, "HISS": 0.77, "HSE06, relaxed": 1.11}, "that_level_with_the_lower_of_H⁻_and_a_hydroxyl_beside_two_trapped_electrons_eV": {"r²SCAN": 1.06, "HSE06": 0.89, "DD-PBE0": 0.58, "HISS": 0.59, "HSE06, relaxed": 0.83}, "methods_agree_on_that_one's_sign": true, "note_on_it": "In r²SCAN and HSE06 it rests on a shallow trap, whose electrons the band may take in a larger cell.", "diffusivity": {"100 °C": {"log10_of_D_in_cm²/s": {"r²SCAN": -19.1, "HSE06": -19.4, "DD-PBE0": -19.5, "HISS": -20.8, "HSE06, relaxed": -19.1}, "range_in_decades": 1.7, "log10_of_D_at_the_edge": "the same", "proton's_over_deuteron's_in_r²SCAN": 1.4}, "200 °C": {"log10_of_D_in_cm²/s": {"r²SCAN": -15.2, "HSE06": -15.4, "DD-PBE0": -15.5, "HISS": -16.5, "HSE06, relaxed": -15.2}, "range_in_decades": 1.4, "log10_of_D_at_the_edge": "the same", "proton's_over_deuteron's_in_r²SCAN": 1.4}, "300 °C": {"log10_of_D_in_cm²/s": {"r²SCAN": -12.7, "HSE06": -12.8, "DD-PBE0": -12.9, "HISS": -13.8, "HSE06, relaxed": -12.5}, "range_in_decades": 1.2, "log10_of_D_at_the_edge": "the same", "proton's_over_deuteron's_in_r²SCAN": 1.4}, "400 °C": {"log10_of_D_in_cm²/s": {"r²SCAN": -10.9, "HSE06": -11.0, "DD-PBE0": -11.1, "HISS": -11.8, "HSE06, relaxed": -10.7}, "range_in_decades": 1.1, "log10_of_D_at_the_edge": "the same", "proton's_over_deuteron's_in_r²SCAN": 1.3}}, "Arrhenius_fit_of_D": {"activation_energy_eV": {"r²SCAN": 1.37, "HSE06": 1.39, "DD-PBE0": 1.4, "HISS": 1.5, "HSE06, relaxed": 1.4}, "log10_of_D0_in_cm²/s": {"r²SCAN": -0.6, "HSE06": -0.7, "DD-PBE0": -0.7, "HISS": -0.6, "HSE06, relaxed": -0.2}}, "notes": ["The defect was undone at 78 minima of charge +1, and the film gained under 0.05 eV at each.", "At 3 of these sites and saddles the modes failed, or didn't suit a minimum or a saddle, so the others' stand in."], "run_times": ["rough r²SCAN relaxations of a search, in our DFT code, 11 runs (174 atoms): 28 to 299 s each on 8 vCPUs (AMD EPYC, Intel Xeon).", "rough r²SCAN searches for saddles, from guesses or nudged elastic bands, with their descents, in our DFT code, 143 runs (175 atoms): 32 to 136 s each on one H200.", "rough r²SCAN searches for saddles, from guesses or nudged elastic bands, with their descents, in our DFT code, 7 runs (175 atoms): 46 to 127 s each on one H100.", "rough r²SCAN relaxations of a search, in our DFT code, 69 runs (174 atoms): 7 to 15 s each on one H200.", "rough r²SCAN relaxations of a search, in our DFT code, 4 runs (174 atoms): 10 to 14 s each on one H100.", "rough r²SCAN nudged elastic bands with twice the images, and their saddles and descents, in our DFT code (175 atoms): 70 s on one H200.", "rough r²SCAN searches for saddles, from guesses or nudged elastic bands, with their descents, in our DFT code, 35 runs (175 atoms): 85 to 792 s each on 8 vCPUs (AMD EPYC, Intel Xeon).", "r²SCAN relaxation and single point, in our DFT code, 5 runs (175 atoms): 14 to 23 s each on one H200.", "single points in HSE06, DD-PBE0, HISS, with the search for lower states, in our DFT code, 14 runs (175 atoms): 39 to 61 s each on one H200.", "HSE06 relaxation and single point, in our DFT code, 5 runs (175 atoms): 22 to 35 s each on one H200.", "the whole cell's rough r²SCAN force constants, by finite differences, in our DFT code, 15 runs (175 atoms): 140 to 172 s each on one H200.", "single points in HSE06, DD-PBE0, HISS, with the search for lower states, in our DFT code, 3 runs (175 atoms): 47 to 52 s each on one H100.", "r²SCAN saddle search and single point, in our DFT code, 10 runs (175 atoms): 15 to 22 s each on one H200.", "HSE06 saddle search and single point, in our DFT code, 11 runs (175 atoms): 29 to 62 s each on one H200.", "r²SCAN saddle search and single point, in our DFT code (175 atoms): 16 s on one H100.", "the whole cell's rough r²SCAN force constants, by finite differences, in our DFT code, 2 runs (175 atoms): 163 to 174 s each on one H100.", "the molecule H₂ in each method, in our DFT code (2 atoms): 136 s on one H200.", "r²SCAN saddle search and single point, in our DFT code (175 atoms): 699 s on 8 vCPUs (Intel Xeon).", "HSE06 saddle search and single point, in our DFT code (175 atoms): 30 s on one H100."]}